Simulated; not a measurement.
{"formula": "C12H20CoN10O6", "space_group": "P-1", "property": "magnetic ground state among collinear orders", "method": {"name": "r²SCAN+rVV10", "program": "dft", "known_error": "On insulators without a U in our tests, it told rightly whether a magnet has a net moment or is an antiferromagnet in 124 of 135, missed measured ordered moments by 0.4 μB on average, and gave an order to 9 of 22 that really have none. Its competing phases and elements may have used any of our builds. Put on one zero, their energies agreed within 0.13 meV per atom in nine of ten, but about one magnetic run in fifty ended in another state."}, "notes": ["The moments are spins alone, and a site's is that within a sphere whose radius is about 0.4 of its atom's shortest bond.", "A label such as N1 counts that element's sites, in the structure's order.", "Without a U, the gap in r²SCAN+rVV10 of a compound with moments on an open d shell can be several times too narrow."], "caution": "Some of these results are doubtful; see the notes after them.", "values": {"magnetic_order": "ferromagnetic", "kind_of_order_is_decided_in_this_method": false, "net_moment_μB_per_formula_unit": 3.0, "magnetisation_T": 0.077, "site_moments_μB": {"Co": 2.61, "N1": 0.03}, "list_of_orders": [{"order": "spins opposed in none of the Co–Co pairs at 6.97 Å, all at 7.70 Å and all at 8.56 Å", "energy_meV_per_magnetic_atom": -0.1}, {"order": "spins opposed in all of the Co–Co pairs at 6.97 Å, all at 7.70 Å and all at 8.56 Å", "energy_meV_per_magnetic_atom": -0.1}, {"order": "spins opposed in none of the Co–Co pairs at 6.97 Å, none at 7.70 Å and all at 8.56 Å", "energy_meV_per_magnetic_atom": -0.1}, {"order": "spins opposed in all of the Co–Co pairs at 6.97 Å, none at 7.70 Å and all at 8.56 Å", "energy_meV_per_magnetic_atom": -0.1}, {"order": "parallel spins", "energy_meV_per_magnetic_atom": 0}]}, "structure": {"cell": {"a": 6.975, "b": 7.695, "c": 8.555, "alpha": 92.51, "beta": 89.36, "gamma": 100.13}, "sites": [["Co", "1a", 0, 0, 0], ["C", "2i", 0.134, 0.1115, 0.6752], ["C", "2i", 0.1595, 0.3458, 0.8533], ["C", "2i", 0.1842, 0.2219, 0.5527], ["C", "2i", 0.2109, 0.4658, 0.7382], ["C", "2i", 0.2212, 0.4044, 0.583], ["C", "2i", 0.2666, 0.5288, 0.4589], ["O", "2i", 0.171, 0.1579, 0.1643], ["O", "2i", 0.2134, 0.8384, 0.9725], ["O", "2i", 0.4831, 0.9046, 0.7473], ["N", "2i", 0.1184, 0.1708, 0.8237], ["N", "2i", 0.2421, 0.4906, 0.3052], ["N", "2i", 0.2976, 0.6432, 0.2366], ["N", "2i", 0.3357, 0.7013, 0.4849], ["N", "2i", 0.3537, 0.7682, 0.3442], ["H", "2i", 0.1036, 0.9695, 0.6551], ["H", "2i", 0.1468, 0.3911, 0.9741], ["H", "2i", 0.1773, 0.2823, 0.2017], ["H", "2i", 0.1945, 0.1659, 0.4354], ["H", "2i", 0.2511, 0.7648, 0.0535], ["H", "2i", 0.235, 0.6054, 0.7697], ["H", "2i", 0.3009, 0.1315, 0.1888], ["H", "2i", 0.3231, 0.8707, 0.8996], ["H", "2i", 0.4318, 0.8321, 0.6532], ["H", "2i", 0.4681, 0.9747, 0.2897]], "relaxed_in": "r²SCAN+rVV10", "starting_structure": "a measured one from the Crystallography Open Database"}, "ground_state": {"method": "r²SCAN+rVV10", "program": "dft", "energy_above_hull_meV_per_atom": 195}, "notes_on_the_results": {"notes": ["By their coarse meshes of k-points, the list's energies can be several meV off.", "The lowest orders that were compared lie within 1 meV per magnetic atom of each other, so in this method the crystal would order only below about 10 K, if at all, unless other pairs of spins couple more strongly.", "Its volume ends 6% smaller than in the measured structure from which it began. The calculation leaves out thermal and zero-point expansion.", "The magnetic order is undecided, since the lowest states are too close to rank with confidence. One of them has opposed spins and no net moment, and the values are for another.", "No state is clearly lower than this one, of those found from nine collinear starts. The list's distances and energies, per Co, are from rougher runs with fewer k-points, on the structure relaxed from parallel spins. With the full k-points, and relaxed only where that promised a gain, the best other state lies 0.1 meV per Co lower. That is so slight that parallel spins are shown by convention. The list leaves out further states, from 0.0 up.", "Other spin states of Co were relaxed from the one that is given, of a net 3 μB per Co, with any net moment held. They kept its symmetry, so another distortion could lower them. The state of 1 μB lies 198 meV per Co higher."]}}